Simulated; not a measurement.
{"formula": "Sc4Pd2AuZn", "space_group": "R-3m", "property": "relaxed structure and formation energy", "method": {"name": "r²SCAN", "program": "dft", "known_error": "On alloys and other crystals with few anions or none in our tests, it missed measured formation enthalpies by 0.05 eV per atom and volumes by 1.5% on average. Its competing phases and elements may have used any of our builds. Put on one zero, their energies agreed within 0.13 meV per atom in nine of ten, but about one magnetic run in fifty ended in another state."}, "notes": ["A learned potential took the relaxation's first steps, and DFT finished it. No distortion of lower symmetry was looked for, except any that an order of spins or orbitals brings, so the crystal may be unstable against one.", "The values with spin–orbit coupling rest on a further run, with no atom moved. All the others leave it out.", "The hull is built from a list of measured and predicted phases of these elements, in the same method. Most of those were relaxed by a learned potential and then loosely by DFT, which in a few left the potential's cell as it was.", "In our tests the cohesive energies of 22 transition metals missed by 0.4 eV per atom on average, and a compound carries its elements' errors in proportion.", "The states at the Fermi level are averaged over about 0.1 eV.", "A label such as Sc1 counts that element's sites, in the structure's order.", "The formation energy is relative to hcp Sc (ferromagnetic in r²SCAN, unlike the real metal; the moments lower that metal by about 40 meV per Sc atom), fcc Pd (ferromagnetic in r²SCAN, unlike the real metal; the moments lower that metal by about 10 meV per Pd atom), fcc Au and hcp Zn.", "Our list of phases has no other structure of this formula, so none was compared."], "structure": {"cell": {"a": 4.696, "c": 23.162}, "sites": [["Sc", "6c", 0, 0, 0.1247], ["Sc", "6c", 0, 0, 0.3753], ["Pd", "6c", 0, 0, 0.2448], ["Au", "3a", 0, 0, 0], ["Zn", "3b", 0, 0, 0.5]], "relaxed_in": "r²SCAN", "before_relaxation": {"source": "a calculated one from the Alexandria database", "space_group": "R-3m", "cell": {"a": 4.716, "c": 23.352}, "sites": [["Sc", "6c", 0, 0, 0.1248], ["Sc", "6c", 0, 0, 0.3755], ["Pd", "6c", 0, 0, 0.245], ["Au", "3a", 0, 0, 0], ["Zn", "3b", 0, 0, 0.5]]}}, "values": {"formation_energy_eV_per_atom": -0.763, "energy_above_hull_meV_per_atom": 16, "cohesive_energy_eV_per_atom": 4.41, "band_gap_eV": 0.0, "states_at_fermi_level_per_eV_per_atom": 0.63, "unenhanced_sommerfeld_coefficient_mJ_per_K2_per_mol_of_atoms": 1.5, "density_g_per_cm3": 7.38, "volume_Å3_per_atom": 18.43, "magnetic_order": "none", "formation_energy_with_spin_orbit_eV_per_atom": -0.773, "band_gap_with_spin_orbit_eV": 0.0, "states_at_fermi_level_with_spin_orbit_per_eV_per_atom": 0.65, "dimensions_of_bonding": 3, "is_polar": false, "nearest_neighbours_Å": {"Sc–Pd": 2.78, "Sc–Au": 2.88, "Sc–Zn": 2.88}, "neighbours": {"Sc1": "4 Pd (1 at 2.78 and 3 at 2.84 Å), 3 Zn at 2.88 Å, 1 Au at 2.89 Å and 6 Sc (3 at 3.32 and 3 at 3.34 Å)", "Sc2": "3 Au at 2.88 Å, 1 Zn at 2.89 Å, 4 Pd (3 at 2.92 and 1 at 3.02 Å) and 6 Sc (3 at 3.32 and 3 at 3.34 Å)", "Pd": "8 Sc at 2.78 to 3.02 Å, 3 Zn at 3.26 Å and 3 Au at 3.40 Å", "Au": "8 Sc (6 at 2.88 and 2 at 2.89 Å) and 6 Pd at 3.40 Å", "Zn": "8 Sc (6 at 2.88 and 2 at 2.89 Å) and 6 Pd at 3.26 Å"}, "lowest_mixture_of_other_formulas": [{"formula": "Sc2AuZn", "space_group": "P4/mmm", "share_of_atoms": 0.5, "formation_energy_eV_per_atom": -0.651, "structure_is_from": "OQMD"}, {"formula": "ScPd", "space_group": "Pm-3m", "share_of_atoms": 0.5, "formation_energy_eV_per_atom": -0.908, "structure_is_from": "the Materials Project"}], "energy_above_that_mixture_meV_per_atom": 16}, "notes_on_the_results": {"notes": ["No lower state came from starting with parallel or opposed spins."]}, "run_times": {"relaxation_and_ground_state": ["The learned potential PET-MAD, first guess at the structure, which DFT may not use (8 atoms): 19 s on 4 vCPUs (AMD EPYC).", "r²SCAN single point, 11 runs: from 9 s (8 atoms, 256 k-points, light settings) to 29 s (16 atoms, 128 k-points, spin-polarised, light settings) on 4 vCPUs (AMD EPYC), summing to 3.2 min.", "r²SCAN relaxation (8 atoms, 256 k-points, 5 steps): 19 s on 4 vCPUs (AMD EPYC).", "r²SCAN single point with band energies (8 atoms, 338 k-points, bands at 154 k-points): 12 s on 16 vCPUs (Intel Xeon).", "r²SCAN single point with density of states (8 atoms, 108 k-points, 864-point k-mesh for the density of states): 13 s on 4 vCPUs (AMD EPYC).", "r²SCAN+SOC single point with density of states (8 atoms, 108 k-points, 864-point k-mesh for the density of states): 17 s on 16 vCPUs (AMD EPYC).", "Together these used 24 vCPU-minutes."]}}